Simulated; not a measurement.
{"formula": "VNi3Pd2", "space_group": "Cmmm", "property": "magnetocrystalline anisotropy and orbital moments", "method": {"name": "r²SCAN with spin–orbit coupling, in the projected form, by second variation, summed by tetrahedra", "program": "dft", "known_error": "On 20 ferromagnetic metals in our tests, given their measured structures and orders, it had the measured easy direction for 16 and the anisotropy constant within a factor of two for 10, but another order can reverse its sign. r²SCAN has no unique form for spins that can tilt. On 60 random magnets with small cells, in the DFT code but with smearing, older PAW data and coarser k-meshes, the spin–orbit part in its multicollinear form, which we trust less, differed from the projected form's by a median of 21%, and had the other sign for 6. In the projected form, second variation came within 10% of self-consistent runs for 56 of the 58 of those that had both."}, "notes": ["The anisotropy is for 0 K, and includes the dipolar energy. We haven't tested the orbital moments against measurements.", "An element's sites are numbered as they come in the structure."], "caution": "Some of these results are doubtful; see the notes after them.", "structure": {"cell": {"a": 3.71, "b": 10.99, "c": 3.619}, "sites": [["V", "2a", 0, 0, 0], ["Ni", "2c", 0.5, 0, 0.5], ["Ni", "4j", 0, 0.1586, 0.5], ["Pd", "4i", 0, 0.3395, 0]], "relaxed_in": "r²SCAN", "starting_structure": "a calculated one from the Alexandria database"}, "values": {"anisotropy_constant_MJ_per_m3": 0.011, "anisotropy_energy_meV_per_magnetic_atom": 0.0049, "easy_axis": "b", "hard_axis": "a", "direction_is_clear_of_the_k_point_error": false, "orbital_moments_μB": {"spins along b": {"V": -0.002, "Ni1": 0.002, "Ni2": 0.016, "Pd": 0.003}, "spins along c": {"V": 0.003, "Ni1": 0.004, "Ni2": 0.014, "Pd": 0.003}}}, "ground_state": {"method": "r²SCAN", "program": "dft", "energy_above_hull_meV_per_atom": 67, "magnetic_order": "ferrimagnetic", "kind_of_order_is_decided_in_this_method": false}, "notes_on_the_results": {"notes": ["Spin–orbit coupling is added to the collinear state by second variation. In r²SCAN the spin moments within atomic spheres are V 0.33, Ni2 −0.17 μB.", "The easiest direction comes out as b. Spins along c cost 0.0049 meV per magnetic atom more, and along a, the hardest, 0.0178. The barrier between the first two is K = 0.0107 MJ/m³, to within about 0.0198 from the k-points and how they are summed. K is too near its error, so which direction is easier isn't settled.", "In meV per magnetic atom, the energy along c less that along b is made of +0.0033 from spin–orbit coupling in second variation with smearing, +0.0020 from removing the smearing and −0.0004 from the dipolar fields between the atoms (without a sample's shape). Half the change in each element's spin–orbit energy is V +0.0036, Ni +0.0110, Pd −0.0111. That splits what two elements cause together equally between them, and would add up to the first part if second order were exact. The shares leave out what removing the smearing adds, so they are at best a rough guide to which element causes the anisotropy.", "Orbital moments are means over a site's atoms, projected on orthogonalised (Löwdin) atomic orbitals, in second variation, and positive where parallel to the atom's spin.", "The elements' parts nearly cancel, so second variation may be far off a self-consistent result.", "The dipolar part is summed over the spin density of the run without spin–orbit coupling. It leaves out each atom's field on itself, taking an atom to be all the points that lie nearest to it.", "In its projected form, r²SCAN sees the spin density only along the direction that is being tested, so a tilt of the spins away from that direction has no exchange field.", "The finest k-mesh has 4,800 points. The directions' energies are summed on it by tetrahedra, which have no smearing but converge more slowly with the k-mesh. The density, the spin and orbital moments and the elements' shares have a Gaussian smearing of 0.1 eV. The PAW data and the cutoff, of 528 eV, are the defaults of the DFT code.", "The remaining notes are on the crystal's structure and ground state.", "The magnetic order is undecided, since the lowest states are too close to rank with confidence. DFT often gives a metal weak moments that the real one lacks, so this one's may not be real."]}, "run_times": {"this_property": ["r²SCAN single point (6 atoms, 600 k-points, spin-polarised): 30 s on 4 vCPUs (Intel Xeon).", "NumPy and SciPy, dipolar sum over the spin density: 3 s on 4 vCPUs (Intel Xeon).", "r²SCAN single point with force-theorem magnetic anisotropy, continued from the converged state (6 atoms, 600 k-points, 4,800-point k-mesh for the non-self-consistent bands, spin-polarised): 3.7 min on 4 vCPUs (Intel Xeon).", "Together these used 17 vCPU-minutes."]}}